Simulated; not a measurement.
{"material": "ZrO2 with Sc on 12.5% of the cation sites and compensating vacancies on 3.12% of the O sites, as a (001) film at -2% biaxial strain", "series": ["ZrO2 with 2n Sc on cation sites and n anion vacancies, in a cell of 32 formula units, as a (001) film at -2% strain: the number n changes", "Fluorite oxides with 4 Sc on cation sites and 2 anion vacancies, in a cell of 32 formula units, as a (001) film at -2% strain: the host changes", "ZrO2 with 4 X on cation sites and 2 anion vacancies, in a cell of 32 formula units, as a (001) film at -2% strain: the element X changes", "ZrO2 with 4 Sc on cation sites and 2 anion vacancies, in a cell of 32 formula units, as a (001) film: the strain changes"], "method": "Plane-wave PAW DFT in our DFT code, with static nuclei, in a neutral periodic cell of 32 formula units, Zr28Sc4O62. Structures were searched with the learned potential PET-MAD, which also proposed the steps, and relaxed on r²SCAN+rVV10's forces at the k-point (¼, ¼, ¼). Values in r²SCAN, PBEsol and LDA are each relaxed again in that functional, on its own lattice, and HSE06's are single points on the r²SCAN+rVV10 structures. Energies, gaps and charges are taken on four k-points that include Γ, after a search for lower electronic states, which also tries spin in the main method, and in the others if the gap is narrow. A gap is between the last filled and the first empty level there, a defect's included. The smooth cutoff is centred at 570 eV, or 510 eV in HSE06. The film is a bulk cell with no surfaces, whose plane is held at this strain from the same composition's stress-free polar phase (positive is tensile). It can stretch and shear out of that plane. The polar phase's long axis is a, its polar and spacer layers alternate along b, and its polar axis is c. Space groups are those of the pure oxides. The starting state was tested for a plateau by relaxing its atoms further, towards 0.001 eV/Å, and then its cell if they moved, and any fall of over 0.5 meV per formula unit was kept. The reversed states and any minimum on a route weren't tested so. The cations are in one fixed quasi-random arrangement. Coordinations are Hoppe's effective ones, with their weighted bond lengths. The dopants' and vacancies' sites aren't searched again in the reversed state, so it can differ in energy. Uniform reversal is a climbing elastic band on which the rows of anions along c are held in step, as is the ions' net shift along a and b. The atoms are otherwise free. A barrier is its top over the starting state. That top wasn't tested for a second unstable direction, so a lower way may lie beside it. The polarisation is half the charge that a reversal moves along c, by Berry phases. Those phases, and the images' and the reversed state's energies, are at (¼, ¼, ¼). The steepest slope is the field along c at which the band's own path would run downhill throughout. Nothing is relaxed in a field, so it only estimates the intrinsic coercive field. Real films switch by nuclei and moving walls, at lower fields. The free path holds no atoms, and its barrier depends on the cell's size. It was searched with PET-MAD, on which its way between the saddles rests. The other methods have only the saddle that is highest in the main one.", "known_errors": ["The checks against measurements give mean differences, for r²SCAN+rVV10 unless another method is named. Our marks were set beforehand. A value's is in brackets, and changes between compositions or stresses have to be within 50% of their size, with 80% going the right way.", "The polarisation by the tetragonal route, against spontaneous ones inferred from Y-doped HfO2 films: 12% off on 3 values (mark 20%). This met our marks.", "That polarisation, against √3 times the remanent one of (111) HfO2 films with Ce, Y or Zr: 2.1 times as large on 5 values (mark 20%); the changes are 46% off; 2 of 2 go the right way. This missed our marks. A remanent value counts only the part of a film that is polar and switches.", "The steepest slope of a uniform reversal's energy against its polarisation, on the route where it's least, against the coercive fields along c of (111) HfO2 films with Ce, Y or Zr: 7.7 times as large on 5 values (mark 50%). This missed our marks. Films switch by nuclei and moving walls.", "Barriers have no measured values. Other dopants weren't checked, nor the effects of vacancies or strain.", "VASP's r²SCAN+rVV10 differs by 4% on 22 barriers (of 74 meV per formula unit on average).", "In undoped crystals, on 24 barriers (of 106 meV per formula unit on average), the differences from the RPA are 5% for r²SCAN+rVV10, 7% for r²SCAN, 5% for PBEsol, 9% for LDA and 12% for HSE06.", "The free path is searched twice, the second time harder, and the lower sound one is kept. ", "Our DFT code warns that the Berry phases' mesh is coarse, but 2×2×4 k-points changed 15 polarisations by 0.3% at most.", "Another quasi-random arrangement of the dopants changed 48 uniform barriers by 11% on average, and 37 meV per formula unit at most."], "doubts": ["Some of these results are doubtful; see the notes after them."], "starting_state": {"r²SCAN+rVV10": {"a_b_c_A": [5.127, 4.963, 5.162], "angles_deg": [89.9, 89.6, 90.0], "volume_per_cation_site_A3": 32.84, "by_element": {"Sc": {"coordination": 6.3, "bond_A": 2.122, "bader_charge_e": 2.12}, "Zr": {"coordination": 6.6, "bond_A": 2.127, "bader_charge_e": 2.68}, "O": {"coordination": 3.5, "bond_A": 2.128, "bader_charge_e": -1.35}}, "mean_anion_shifts_from_fluorite_A": {"tetragonal_along_a": 0.273, "polar_along_c": 0.198, "antipolar_along_c": 0.188}, "mean_stress_in_the_plane_GPa": -9.1}, "gap_eV": {"r²SCAN+rVV10": 4.13, "HSE06": 5.27}}, "uniform_reversal": {"by the tetragonal structure": {"motion": "The threefold oxygens go back through their fluorite sites, and the same layers end polar.", "barrier_meV_per_formula_unit": {"r²SCAN+rVV10": 8.2, "r²SCAN": 10.2, "PBEsol": 7.2, "HSE06": 8.7}, "polarisation_uC_per_cm2": {"r²SCAN+rVV10": 38.2, "r²SCAN": 40.0, "PBEsol": 37.9}, "steepest_slope_as_a_field_there_and_back_MV_per_cm": {"r²SCAN+rVV10": [8.5, 7.2], "r²SCAN": [6.8, 5.6], "PBEsol": [8.1, 6.9]}, "reversed_state's_energy_meV_per_formula_unit": {"r²SCAN+rVV10": 7.6, "r²SCAN": 7.6, "PBEsol": 6.9}, "r²SCAN+rVV10": {"tetragonal_minimum": "yes", "note": "A structure on the way lies below both polar states, so they're only metastable against it.", "anions'_mean_travel_against_the_cations_A": 0.389, "effective_charge_of_an_anion_over_that_travel_e": -2.07, "images": {"charge_switched_uC_per_cm2": [0.0, 5.1, 10.7, 16.5, 23.1, 30.5, 38.4, 46.0, 53.1, 60.0, 68.1, 71.5, 76.4], "energy_meV_per_formula_unit": [0.0, 1.3, 2.5, 0.2, -7.4, -18.1, -23.8, -17.9, -6.0, 3.9, 8.2, 8.2, 7.6], "largest_force_left_eV_per_A": 0.03}}, "top": {"r²SCAN+rVV10": {"a_b_c_A": [5.127, 4.963, 5.152], "angles_deg": [90.0, 89.8, 90.0], "volume_per_cation_site_A3": 32.77, "by_element": {"Sc": {"coordination": 6.2, "bond_A": 2.118, "bader_charge_e": 2.11}, "Zr": {"coordination": 6.6, "bond_A": 2.13, "bader_charge_e": 2.69}, "O": {"coordination": 3.4, "bond_A": 2.13, "bader_charge_e": -1.35}}, "mean_anion_shifts_from_fluorite_A": {"tetragonal_along_a": 0.25, "polar_along_c": -0.146, "antipolar_along_c": -0.129}, "mean_stress_in_the_plane_GPa": -9.0}, "gap_eV": {"r²SCAN+rVV10": 4.22, "HSE06": 5.36}}}, "with the layers changing roles": {"motion": "The spacer layers turn polar as the polar ones turn into spacers. Halfway is the Pbcn structure, or the tetragonal one where the antipolar shift vanishes.", "no_band_to_a_reversed_state": "In r²SCAN+rVV10 the reversed state relaxed to a structure nearer to the tetragonal phase. It ended 0.15 Å rms from the pure tetragonal phase, with 0 atoms over 0.7 Å from its sites, and 9% of the way to the polar phase."}, "across the cation planes": {"motion": "The threefold oxygens go on through a plane of cations, by the Pbcm structure. That moves charge the opposite way to the other two routes.", "no_band_to_a_reversed_state": "In r²SCAN+rVV10 the reversed state relaxed to a structure nearer to the tetragonal phase. It ended 0.15 Å rms from the pure tetragonal phase, with 0 atoms over 0.7 Å from its sites, and 10% of the way to the polar phase."}}, "lowest_free_path_found": {"search": "PET-MAD relaxed 6 paths, towards 1 reversed state. The one that was kept, by its r²SCAN+rVV10 top, began as the route by the tetragonal structure, taken as a moving front. It has 2 high summits in PET-MAD, of which r²SCAN+rVV10 refined 1.", "barrier_meV_per_formula_unit": {"r²SCAN+rVV10": 7.6, "r²SCAN": 8.7, "PBEsol": 6.9, "HSE06": 8.0}, "note": "Its rows of oxygen are in step at its top, as at a saddle of uniform reversal, though a single atom can lead the motion there.", "PET-MAD": {"deepest_well_on_the_way_under_both_polar_states_meV_per_formula_unit": 13}, "r²SCAN+rVV10": {"barrier_eV_per_cell": 0.24, "rows_of_oxygen_at_the_top": {"under a fifth of the way": 0, "on their way": 0, "over four fifths of the way": 8}}, "top": {"r²SCAN+rVV10": {"a_b_c_A": [5.127, 4.963, 5.155], "angles_deg": [89.7, 89.8, 90.0], "volume_per_cation_site_A3": 32.79, "by_element": {"Sc": {"coordination": 6.3, "bond_A": 2.117, "bader_charge_e": 2.11}, "Zr": {"coordination": 6.7, "bond_A": 2.13, "bader_charge_e": 2.68}, "O": {"coordination": 3.5, "bond_A": 2.13, "bader_charge_e": -1.35}}, "mean_anion_shifts_from_fluorite_A": {"tetragonal_along_a": 0.256, "polar_along_c": -0.162, "antipolar_along_c": -0.148}, "mean_stress_in_the_plane_GPa": -9.0}, "gap_eV": {"r²SCAN+rVV10": 4.18, "HSE06": 5.33}}}, "changes": {"from": "ZrO2 with Sc on 12.5% of the cation sites and compensating vacancies on 3.12% of the O sites, as a (001) film at 0% biaxial strain", "the barrier to uniform reversal by the tetragonal structure, in meV per formula unit": {"r²SCAN+rVV10": -3.8, "r²SCAN": -4.3, "PBEsol": -5.1, "HSE06": -5.0, "methods_agree_on_the_sign": "yes among these, but the polar phase isn't kept in LDA", "note": "The other case's record lists a doubt on this."}, "the barrier on the lowest free path found, in meV per formula unit": {"r²SCAN+rVV10": -2.7, "r²SCAN": -3.8, "PBEsol": -3.5, "HSE06": -4.6, "methods_agree_on_the_sign": "yes among these, but the polar phase isn't kept in LDA", "note": "The two paths differ in kind, as only one has its rows in step at its top."}, "the polarisation that reverses by the tetragonal structure, in μC/cm²": {"r²SCAN+rVV10": -1.9, "r²SCAN": 0.6, "PBEsol": -3.3, "methods_agree_on_the_sign": "no among these, but the polar phase isn't kept in LDA", "note": "The other case's record lists a doubt on this."}}, "r²SCAN+rVV10_structure_at_the_top_by_the_tetragonal_structure": {"cell_A": [[10.254, 0.0, 0.0], [0.0, 9.926, 0.0], [0.036, 0.006, 10.303]], "fractional_positions": {"Sc": "0.9823 0.0076 0.0270; 0.2622 0.5175 0.2892; 0.4923 0.5069 0.5219; 0.5138 0.7396 0.7522", "Zr": "0.9895 0.0113 0.5214; 0.0183 0.2472 0.2679; 0.0025 0.2503 0.7683; 0.9885 0.5076 0.0319; 0.9895 0.5083 0.5222; 0.0165 0.7463 0.2749; 0.0142 0.7437 0.7827; 0.2601 0.0055 0.2679; 0.2382 0.0003 0.7517; 0.2329 0.2248 0.9995; 0.2448 0.2562 0.5153; 0.2661 0.5100 0.7798; 0.2395 0.7361 0.0329; 0.2438 0.7385 0.5301; 0.5013 0.0130 0.0276; 0.4896 0.0031 0.5213; 0.5116 0.2473 0.2813; 0.4965 0.2529 0.7644; 0.5140 0.5141 0.0072; 0.5140 0.7380 0.2727; 0.7657 0.0117 0.2774; 0.7526 0.0052 0.7730; 0.7370 0.2496 0.0225; 0.7370 0.2458 0.5287; 0.7618 0.5100 0.2755; 0.7620 0.5127 0.7741; 0.7432 0.7596 0.0187; 0.7420 0.7469 0.5223", "O": "0.1373 0.1070 0.1385; 0.1139 0.1134 0.3884; 0.1341 0.1205 0.6344; 0.1008 0.1077 0.8871; 0.1069 0.3548 0.1050; 0.1685 0.3578 0.3620; 0.0823 0.3556 0.6069; 0.1647 0.3449 0.8489; 0.1381 0.6081 0.1565; 0.1166 0.6178 0.4057; 0.1389 0.6121 0.6544; 0.1171 0.6059 0.9038; 0.0849 0.8516 0.1155; 0.1747 0.8574 0.3725; 0.0925 0.8668 0.6300; 0.1815 0.8447 0.8660; 0.3848 0.1605 0.1373; 0.3615 0.1353 0.3922; 0.3828 0.1312 0.6414; 0.3570 0.0876 0.8894; 0.4103 0.3916 0.3746; 0.3429 0.3799 0.6427; 0.3938 0.3732 0.9101; 0.3896 0.6091 0.1451; 0.3673 0.6477 0.3991; 0.3862 0.6269 0.6462; 0.3739 0.6457 0.8952; 0.3391 0.8969 0.1038; 0.4246 0.9007 0.3574; 0.3501 0.8801 0.6350; 0.6363 0.1142 0.1482; 0.6151 0.1116 0.4013; 0.6306 0.1162 0.6517; 0.6000 0.1409 0.9013; 0.5727 0.3630 0.1266; 0.6721 0.3524 0.3678; 0.5876 0.3591 0.6243; 0.6492 0.3831 0.8808; 0.6472 0.6177 0.1392; 0.6149 0.6088 0.3929; 0.6408 0.6161 0.6436; 0.6231 0.6342 0.8883; 0.5814 0.8533 0.1174; 0.6728 0.8515 0.3610; 0.5927 0.8599 0.6131; 0.6205 0.8882 0.8776; 0.8860 0.1497 0.1450; 0.8660 0.1459 0.3978; 0.8833 0.1392 0.6443; 0.8494 0.1389 0.8918; 0.8322 0.4026 0.1145; 0.9239 0.4048 0.3567; 0.8356 0.3981 0.6191; 0.9119 0.3941 0.8717; 0.8905 0.6472 0.1471; 0.8652 0.6422 0.3966; 0.8928 0.6445 0.6484; 0.8677 0.6360 0.9001; 0.8296 0.9058 0.1187; 0.9225 0.9016 0.3653; 0.8356 0.9004 0.6161; 0.8980 0.8854 0.8727"}}, "notes_on_the_results": {"doubts": ["The cell that is listed as the polar phase is strongly distorted, and lies 31% of the way to the tetragonal phase. The other energies count from it.", "In LDA, the polar phase relaxed to a structure nearer to the tetragonal phase. It ended 0.16 Å rms from the pure tetragonal phase, with 0 atoms over 0.7 Å from its sites, and 12% of the way to the polar phase.", "In r²SCAN+rVV10 the band by the tetragonal structure passes through a structure 24 meV per formula unit below both polar states. The barrier that is given counts from the start, and the climb out of that structure is larger.", "In PET-MAD the free path passes through a structure 13 meV per formula unit below both polar states. The barrier that is given counts from the start, and the climb out of that structure is larger."]}, "run_times": ["tighter r²SCAN+rVV10 relaxations of the phases in our DFT code, 6 runs (94 atoms): 55 to 320 s each on 8 vCPUs (AMD EPYC 9755, Intel Xeon).", "one route's r²SCAN+rVV10 relaxations and elastic bands in our DFT code, with starts and steps from PET-MAD, 3 runs (94 atoms): 280 to 883 s each on 8 vCPUs (AMD EPYC 9755).", "a search for paths with PET-MAD, and its r²SCAN+rVV10 saddles in our DFT code, 2 runs (94 atoms): 218 to 442 s each on 16 vCPUs (Intel Xeon 6975P-C, Intel Xeon Platinum 8259CL).", "r²SCAN+rVV10 single points in our DFT code, with a search for lower electronic states and Bader charges (94 atoms): 1,118 s on 8 vCPUs (AMD EPYC 9755).", "the phases, bands and saddle relaxed again in r²SCAN, in our DFT code, with steps from PET-MAD (94 atoms): 808 s on 8 vCPUs (AMD EPYC 9755).", "tighter r²SCAN relaxations of the phases in our DFT code (94 atoms): 301 s on 8 vCPUs (AMD EPYC 9755).", "r²SCAN single points in our DFT code, with a search for lower electronic states (94 atoms): 576 s on 8 vCPUs (AMD EPYC 9755).", "the phases, bands and saddle relaxed again in PBEsol, in our DFT code, with steps from PET-MAD (94 atoms): 512 s on 8 vCPUs (AMD EPYC 9755).", "tighter PBEsol relaxations of the phases in our DFT code (94 atoms): 218 s on 8 vCPUs (AMD EPYC 9755).", "PBEsol single points in our DFT code, with a search for lower electronic states (94 atoms): 171 s on 8 vCPUs (AMD EPYC 9755).", "the phases, bands and saddle relaxed again in LDA, in our DFT code, with steps from PET-MAD (94 atoms): 377 s on 8 vCPUs (AMD EPYC 9755).", "tighter LDA relaxations of the phases in our DFT code (94 atoms): 149 s on 8 vCPUs (AMD EPYC 9755).", "LDA single points in our DFT code, with a search for lower electronic states (94 atoms): 67 s on 8 vCPUs (AMD EPYC 9755).", "HSE06 single points in our DFT code, with a search for lower electronic states (94 atoms): 46 s on one H100.", "r²SCAN+rVV10 single points in our DFT code, with a search for lower electronic states and Berry phases (94 atoms): 599 s on 8 vCPUs (AMD EPYC 9755).", "r²SCAN single points in our DFT code, with a search for lower electronic states and Berry phases (94 atoms): 618 s on 8 vCPUs (AMD EPYC 9755).", "PBEsol single points in our DFT code, with a search for lower electronic states and Berry phases (94 atoms): 146 s on 8 vCPUs (AMD EPYC 9755)."]}